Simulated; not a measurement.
{"formula": "LiCuPaTe3", "space_group": "Cmcm", "property": "refractive index and optical absorption", "method": {"name": "r²SCAN+rVV10 by independent particles, moved to HSE06's gap, without excitons, local fields, phonons or spin–orbit coupling", "program": "dft", "known_error": "We have no test on magnets, and in our tests on 54 other crystals with direct gaps over 1.2 eV, it missed the refractive index measured below the gap by 3% on average."}, "notes": ["Spin–orbit coupling, which is left out, splits a partly filled f shell, and may change the gap and this spectrum markedly.", "The onsets share the error of HSE06's gap. We have no test on such magnets, and in our tests on four magnetic dioxides of actinides HSE06 missed the measured gap by 0.3 eV on average.", "The remaining notes are on the crystal's structure and ground state.", "Few compounds of Pa have been made, so a missing competing phase is likelier than usual.", "A partly filled 5f shell has several states in r²SCAN, and a calculation can end in one that is up to 0.1 eV per atom above the lowest, with another gap and another ranking of the magnetic orders.", "The ground state's band edges weren't searched for again with spin–orbit coupling, so its gap with that may be too wide. The ground state's two gaps alone don't show whether spin–orbit coupling has inverted the bands.", "r²SCAN+rVV10 can choose the wrong magnetic order, or give one to a crystal that really has none."], "caution": "Some of these results are doubtful; see the notes after them.", "values": {"refractive_index_at_long_wavelengths": 3.38, "electronic_permittivity": 11.6, "refractive_index_at_589_nm": 3.38, "refractive_index_at_589_nm_by_polarisation": {"along a": 2.79, "along b": 3.36, "along c": 3.99}, "birefringence_at_long_wavelengths": 1.044, "birefringence_at_589_nm": 1.196, "abbe_number": null, "onset_of_direct_absorption_at_1_per_μm_eV": 0.92, "onset_above_band_gap_eV": 0.01, "onset_of_direct_absorption_at_10_per_μm_eV": 1.01, "direct_absorption_at_589_nm_per_μm": 8.9, "efficiency_of_an_ideal_solar_cell_0.5_μm_thick_by_direct_absorption_percent": 29.8}, "structure": {"cell": {"a": 4.088, "b": 14.542, "c": 11.256}, "sites": [["Li", "4c", 0, 0.1839, 0.25], ["Cu", "4c", 0, 0.5283, 0.25], ["Pa", "4a", 0, 0, 0], ["Te", "4c", 0, 0.9155, 0.25], ["Te", "8f", 0, 0.3542, 0.5747]], "relaxed_in": "r²SCAN+rVV10", "starting_structure": "a calculated one from the Open Quantum Materials Database"}, "ground_state": {"method": "r²SCAN+rVV10", "program": "dft", "energy_above_hull_meV_per_atom": 41, "magnetic_order": "antiferromagnetic"}, "notes_on_the_results": {"notes": ["Every transition is moved up by 0.57 eV, which makes the least direct gap 0.91 eV, as in HSE06. That is also its band gap.", "The transition across r²SCAN+rVV10's least direct gap is weak: its Kane energy 2|p|²/m is 0.07 eV, as a mean over polarisations (0.00 along a, 0.10 along b and 0.11 along c). Several states lie at each end, and the Kane energy is summed over those at one end. The first transition at that point whose mean Kane energy is 1 eV or more lies 0.08 eV higher. But absorption is strong just above that gap, so the transition across the least direct gap doesn't describe the edge.", "The polarisations' onsets lie close together: their spread, from where one reaches 1 per μm to where all do, is 0.03 eV.", "Up to 8 eV, the mean ε₂, smoothed by 0.1 eV, has 5 peaks, of which the lowest in energy and the most prominent are 10 at 1.1 eV, 5.0 at 1.6 eV, 10 at 3.9 eV and 9.7 at 6.1 eV.", "Light of 589 nm lies above the direct gap, so the index there is the real part of a complex one, which we haven't tested and which can change fast with the wavelength. The mean index rises by 0.4105 from 656 to 486 nm, for an Abbe number of 5.8, which doesn't count, since the crystal absorbs at or near those wavelengths.", "The mean indices, the absorption, its onsets and the efficiency are from n and k averaged over the three principal polarisations, whose permittivities are the eigenvalues of the complex tensor. The electronic permittivity is the mean of those eigenvalues in the static limit, and so needn't be the mean index squared. At 589 nm the three polarisations have indices of 2.79, 3.36 and 3.99, and coefficients 4πk/λ of 21, 2.4 and 3.6 per μm. Where the polarisations differ much, a real film or powder can be far from their mean, depending on its grains' size and orientation.", "Sunlight (AM1.5G) offers 52.1 mA/cm² above the band gap of 0.91 eV, of which a film 500 nm thick on a mirror, with no reflection at its front, absorbs 51.7. With only the radiative loss of a perfect absorber with that gap, a film's efficiency would be 29.8%. That is as uncertain as the absorption near the edge.", "The shift exceeds the gap that it corrects, so the strength of the absorption near the edge is uncertain. Where that absorption is strong, the index is uncertain too, even at long wavelengths. In a magnet one shift for all transitions is crude, and those within an ion's own shell, which colour many such crystals, are missing. Local fields would lower the index and the absorption most for light polarised perpendicular to its layers. In our tests on four layered semiconductors, that index less the one within the layers was 0.2 to 0.6 too high, so a large birefringence may be half the real one, and a small one many times too small or of the wrong sign. With Pa, spin–orbit coupling could lower the edge by anything from almost nothing to about 1.2 eV, and no value from this spectrum is corrected for that. If p, d or f levels of Pa and Te form a band edge, spin–orbit coupling mixes them, which can brighten a weak or forbidden transition, though not one that parity forbids. r²SCAN+rVV10 misplaces the f levels of Pa, so the transitions from or to them are unreliable.", "The remaining notes are on the crystal's structure and ground state.", "The ground state's moments on protactinium are the spins alone, without the orbital moments that spin–orbit coupling brings. The real moments on protactinium, and their order, may be quite different, or they may vanish.", "In r²SCAN+rVV10, a gap as narrow as this crystal's is often half the real one, or less."]}, "run_times": {"this_property": ["HSE06 single point with band energies, 3 runs (24 atoms, 12 k-points, spin-polarised): from 13 min (bands at 4 k-points) to 20 min (bands at 7 k-points) on 32 vCPUs (Intel Xeon), summing to 49 min.", "PBEsol+U single point, 2 runs (24 atoms, 6 k-points, spin-polarised): 41 s to 5.0 min each on 4 vCPUs (Intel Xeon).", "PBEsol+U search for the lowest filling of the orbitals (24 atoms, 6 k-points, spin-polarised, light settings): 4.4 min on 4 vCPUs (Intel Xeon).", "r²SCAN+rVV10 single point with independent-particle optics, 2 runs (24 atoms, 144 k-points, spin-polarised): 61 s (1 k-point for the optics, 79 empty bands) and 1.9 h (167 empty bands, k·p interpolation between the k-points) on 16 vCPUs.", "Together these used 58 vCPU-hours."]}}